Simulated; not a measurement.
{"formula": "Ca9Y3Co4O24", "space_group": "P1", "property": "band gap", "method": {"name": "HSE06, without phonons or spin–orbit coupling", "program": "dft", "known_error": "In our tests on 44 magnetic insulators of 3d metals, HSE06 missed the measured gap, mostly an edge of absorption, by 0.7 eV on average, and was usually too wide."}, "notes": ["Whether the gap is direct is left open, since the calculated cell is nearly 2 copies of a smaller one, whose bands it folds together.", "HSE06 can hold up moments and open a false gap in a compound that is really a metal, as many with one d electron or a mixed valence are.", "The remaining notes are on the crystal's structure and ground state.", "r²SCAN+U can choose the wrong magnetic order, or give one to a crystal that really has none."], "caution": "The crystal's structure or ground state is in some doubt; see the notes after the results.", "values": {"band_gap_eV": 1.51, "gap_type": null, "least_direct_gap_eV": null, "sizes_of_the_largest_moments_within_atomic_spheres_μB": {"Co": 1.77, "O": 0.43}}, "structure": {"cell": {"a": 6.311, "b": 8.749, "c": 9.009, "alpha": 90.96, "beta": 88.58, "gamma": 89.56}, "sites": [["Ca", "1a", 0, 0, 0], ["Ca", "1a", 0.0049, 0.5001, 0.5051], ["Ca", "1a", 0.2116, 0.6477, 0.1509], ["Ca", "1a", 0.3588, 0.9661, 0.3291], ["Ca", "1a", 0.3516, 0.4769, 0.8266], ["Ca", "1a", 0.7101, 0.5011, 0.1504], ["Ca", "1a", 0.7157, 1.0006, 0.6496], ["Ca", "1a", 0.8608, 0.1773, 0.3264], ["Ca", "1a", 0.8587, 0.6806, 0.8254], ["Y", "1a", 0.2136, 0.149, 0.646], ["Y", "1a", 0.5066, 0.1494, 0.0011], ["Y", "1a", 0.5056, 0.6478, 0.5037], ["Co", "1a", 0.1053, 0.3252, 0.0693], ["Co", "1a", 0.107, 0.8239, 0.5752], ["Co", "1a", 0.6124, 0.3242, 0.5794], ["Co", "1a", 0.6143, 0.826, 0.0801], ["O", "1a", 0.0304, 0.4946, 0.97], ["O", "1a", 0.044, 1.0009, 0.4693], ["O", "1a", 0.0549, 0.4125, 0.2452], ["O", "1a", 0.0487, 0.9346, 0.7447], ["O", "1a", 0.1718, 0.2146, 0.8994], ["O", "1a", 0.1757, 0.716, 0.4059], ["O", "1a", 0.2014, 0.1454, 0.1764], ["O", "1a", 0.1839, 0.6549, 0.6818], ["O", "1a", 0.3274, 0.3911, 0.5749], ["O", "1a", 0.325, 0.9043, 0.0679], ["O", "1a", 0.3901, 0.8949, 0.5784], ["O", "1a", 0.391, 0.393, 0.068], ["O", "1a", 0.5383, 0.158, 0.4744], ["O", "1a", 0.5259, 0.6679, 0.9749], ["O", "1a", 0.534, 0.2142, 0.7559], ["O", "1a", 0.5382, 0.7201, 0.26], ["O", "1a", 0.6778, 0.4349, 0.4041], ["O", "1a", 0.6785, 0.9341, 0.9033], ["O", "1a", 0.6684, 0.9972, 0.1832], ["O", "1a", 0.667, 0.4961, 0.6852], ["O", "1a", 0.8228, 0.2493, 0.0721], ["O", "1a", 0.822, 0.7522, 0.573], ["O", "1a", 0.8852, 0.7542, 0.0808], ["O", "1a", 0.8951, 0.2577, 0.584]], "relaxed_in": "r²SCAN+U (U = 2.3 eV on Co)", "starting_structure": "a calculated one from the Materials Project"}, "ground_state": {"method": "r²SCAN+U", "program": "dft", "energy_above_hull_meV_per_atom": 136, "band_gap_eV": 0.46, "magnetic_order": "ferromagnetic", "kind_of_order_is_decided_in_this_method": false}, "notes_on_the_results": {"notes": ["The remaining notes are on the crystal's structure and ground state.", "The magnetic order is undecided, since the lowest states are too close to rank with confidence.", "The gap depends on the order: in r²SCAN+U and on the same k-points, another state, with opposed spins and no net moment, has a gap that is 0.07 eV wider."]}, "run_times": {"this_property": ["HSE06 single point with band energies (40 atoms, 18 k-points, bands at 9 k-points, spin-polarised): 4.1 min on 32 vCPUs (Intel Xeon)."]}}